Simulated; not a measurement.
{"property": "adsorption energy", "adsorbate": "Ti(OiPr)4", "adsorbate_name": "tetraisopropoxotitanium", "adsorbate_formula": "C12H28O4Ti", "surface": "W(110), with half a layer of O in threefold hollows (2×1)", "series": ["Adsorption of compounds of Ti on W(110), with half a layer of O in threefold hollows (2×1), changing the ligands", "Adsorption of Ti(OiPr)4 on metals with adsorbed O, changing the metal, with its usual cover of O"], "definition": "The energy of the slab with one adsorbate, less those of the relaxed clean slab and the free adsorbate, so that a negative one means binding. It has no zero-point, thermal or spin–orbit term.", "method": "Plane-wave PAW DFT, with a dipole correction and Gaussian smearing of 0.2 eV, extrapolated to none. r²SCAN+rVV10 relaxed the slabs at a cutoff of 570 eV with a shifted 2×2 mesh, and their energies are single points with a shifted 3×3 mesh. rev-vdW-DF2 and vdW-DF2 each relaxed the lowest structure and its references again, with no search of its own (so a looser form may be lower in it) and with the slab scaled to its own lattice, at 510 eV (570 for vdW-DF2). The free adsorbate is in a box, at Γ with 0.01 eV of smearing, relaxed from a conformer that the learned potential OrbMol chose. The DFT code's cutoffs are the middle of a smooth edge, and its single points have its search for lower electronic states. The slab's runs have no spin, and that with the adsorbate was tested for a magnetic state.", "slab": "The slab was cut from the bulk crystal, with 4 atomic layers. The lowest 2 are held at the bulk's places. Its pattern was then repeated in a wider cell. Its cell has 96 W and 12 O, and one adsorbate on one side, which is 0.59 per nm².", "search": "The learned potential PET-MAD with D3 and another learned potential proposed poses from 240 starts and 48 further moves. DFT took a few steps in 10 trials, and went on to relax 4. The search was for the whole molecule, and didn't look for its reactions, whose products may lie much lower. Starts were put in contact, so a barrier may lie between the gas and a structure here.", "known_errors": "This sort of face wasn't checked against measurements. On others r²SCAN+rVV10 mostly bound small adsorbates too strongly, with mean errors of 23% for atoms, radicals and CO on bare metals, 31% for other molecules there and 41% on bare conducting compounds. Against the RPA on its own structures, on Cu, Ru, Mo and TiN, r²SCAN+rVV10 bound molecules more strongly by 0.42 eV on average (44%, in 38 cases), and atoms and radicals by 0.45 eV (12%, in 17). rev-vdW-DF2 did so by 21% and 13%. In 70 random cases, two searches that were at least as thorough as this one differed by over 0.05 eV in five (by up to 1.2 eV, or about 50%), and in a sixth only one of them found a minimum with the molecule whole. So a lower structure is missed in a few per cent or more. In 25 cases, 1.3 to 2 times the area moved the energy by 0.02 eV on average (1%), and 0.19 at most. On ten metallic faces two more held layers moved CO's and O's energies by 0.06 eV on average (2%), and by 0.13 at most.", "adsorption_energy_eV": {"r²SCAN+rVV10": -2.49, "rev-vdW-DF2": -2.02, "vdW-DF2": -1.47}, "agreement": "The 3 functionals agree on the sign. They span 1.02 eV, or 41% of r²SCAN+rVV10's value.", "log10_of_the_desorption_rate_per_s": {"about": "Only an estimate, which takes the binding energy for the barrier. Its prefactor of 1e16 per second is assumed, and could be off by two or three powers of ten. Each 0.1 eV of error in the energy is about another, and r²SCAN+rVV10 mostly binds too strongly, so the true rate is probably higher, and may lie outside the range. A reaction may come first.", "150 °C": {"r²SCAN+rVV10": -14, "range_over_the_functionals": [-14, -2]}, "300 °C": {"r²SCAN+rVV10": -6, "range_over_the_functionals": [-6, 3]}}, "in_r²SCAN+rVV10": {"geometry": {"about": "A bond here is a distance within 0.4 Å of the sum of two covalent radii, or 0.3 Å with H.", "binding": "Its Ti is bonded to 1 O of the surface; 2 of its O are each bonded to 1 W of the surface.", "bonds_to_the_surface": {"adsorbate Ti (which had bonds to 4 O) to surface O (which had bonds to 3 W)": {"ang": [2.1], "bond_index_ICOBI": [0.37]}, "adsorbate O (which had bonds to 1 C and 1 Ti) to surface W (which had 1 O among its neighbours)": {"ang": [2.12, 2.26], "bond_index_ICOBI": [0.44, 0.31]}}, "height_of_its_lowest_O_over_the_outermost_O_ang": 1.08, "its_most_changed_bonds_free_and_adsorbed_ang": {"Ti–O": [[1.814, 2.011], [1.801, 1.931], [1.796, 1.809], [1.806, 1.805]], "C–O": [[1.412, 1.467], [1.413, 1.455], [1.413, 1.424], [1.41, 1.4]], "C–H": [[1.099, 1.123], [1.094, 1.088], [1.093, 1.088], [1.099, 1.103]]}, "largest_move_in_the_slab_but_for_H_ang": {"W": 0.22}, "shortest_distance_to_its_periodic_images_ang": 5.34}, "parts_of_the_energy_eV": {"straining_the_slab": 0.74, "straining_the_adsorbate": 1.58, "between_its_periodic_images_without_the_slab": -0.01, "joining_the_two_in_those_shapes": -4.8}, "rVV10's_term_within_the_whole_eV": -1.42, "bader_charges_e": {"net_on_the_adsorbate's_atoms": 0.07, "at_its_closest_bonds_before_and_after": {"adsorbate Ti (which had bonds to 4 O)": [2.27, 2.26], "surface O (which had bonds to 3 W)": [-1.14, -1.23], "adsorbate O (which had bonds to 1 C and 1 Ti)": [-1.16, -1.18], "surface W (which had 1 O among its neighbours)": [0.39, 0.57]}}, "dipole_of_the_free_adsorbate_debye": 1.78, "work_function_clean_and_covered_eV": [5.13, 3.91], "d_band_centre_of_the_clean_site_from_the_fermi_level_eV": {"W": -0.18}, "other_relaxed_structures": [{"binding": "1 of its O is bonded to 1 W of the surface; its Ti is bonded to 1 O of the surface.", "closest_bonds": ["adsorbate O (which had bonds to 1 C and 1 Ti) to surface W (which had 1 O among its neighbours), 2.04 Å", "adsorbate Ti (which had bonds to 4 O) to surface O (which had bonds to 3 W), 2.05 Å"], "energy_from_the_same_zero_eV": -2.37}, {"binding": "1 of its O is bonded to 1 W of the surface; 1 of its O is bonded to 2 W of the surface; its Ti is bonded to 1 W of the surface.", "closest_bonds": ["adsorbate O (which had bonds to 1 C and 1 Ti) to surface W (which had 1 O among its neighbours), 2.18 Å", "adsorbate O (which had bonds to 1 C and 1 Ti) to surface W (which had 1 O among its neighbours), 2.21 Å"], "energy_from_the_same_zero_eV": -2.36}, {"binding": "It is split into C9H21O3Ti (bonded to the surface's O and W) and C3H7O (bonded to the surface's W). Within the adsorbate 1 Ti–O bond opened.", "energy_from_the_same_zero_eV": -2.1}], "structure": {"about": "In Å, from the slab's nearest atom, with z along the outward normal.", "cell_ang": [[13.78, 0.0, 0.0], [-3.989, 12.308, 0.0], [0.0, 0.0, 32.0]], "adsorbate": ["Ti -1.25 -0.05 1.68", "C 0.32 3.69 2.41", "C 0.74 2.29 2.00", "C 2.02 1.81 2.66", "O -0.32 1.40 2.24", "H -0.60 3.98 1.90", "H 0.14 3.72 3.49", "H 1.10 4.40 2.16", "H 0.92 2.31 0.89", "H 1.91 1.80 3.74", "H 2.26 0.80 2.32", "H 2.84 2.47 2.39", "C -4.79 -0.25 2.70", "C -4.12 0.83 1.89", "C -3.60 1.99 2.70", "O -3.06 0.23 1.08", "H -5.19 -1.03 2.06", "H -4.07 -0.70 3.39", "H -5.61 0.18 3.28", "H -4.85 1.23 1.15", "H -3.11 2.73 2.07", "H -4.43 2.48 3.22", "H -2.89 1.65 3.46", "C 0.28 -0.69 5.09", "C -1.04 -0.07 4.65", "C -2.15 -0.33 5.67", "O -1.45 -0.60 3.39", "H 0.63 -0.19 5.99", "H 0.16 -1.75 5.31", "H 1.03 -0.57 4.31", "H -0.90 1.01 4.52", "H -2.32 -1.40 5.78", "H -3.08 0.15 5.36", "H -1.86 0.08 6.64", "C -2.47 -3.30 2.52", "C -1.19 -3.18 1.72", "C 0.06 -3.38 2.53", "O -1.11 -1.93 0.98", "H -2.65 -4.35 2.75", "H -3.33 -2.94 1.95", "H -2.41 -2.73 3.45", "H -1.20 -3.96 0.94", "H 0.01 -4.35 3.03", "H 0.95 -3.36 1.91", "H 0.15 -2.61 3.30"], "nearest_atoms_of_the_slab": ["O 0.00 0.00 0.00", "W -1.13 -1.58 -1.12", "W -2.93 0.53 -1.16", "W -1.70 -4.63 -1.27", "O 1.73 -2.22 -0.10", "O -3.37 -4.31 -0.12", "O -5.16 -2.24 -0.11", "O -1.78 2.03 -0.12", "W 2.15 2.66 -1.32", "O -3.70 3.94 -0.12", "W -0.23 1.60 -1.31", "O -1.54 -6.35 -0.11", "O 1.36 6.00 -0.11", "O -6.97 -0.17 -0.11", "W -4.73 2.63 -1.31", "O 3.18 3.94 -0.10", "W 0.72 -3.55 -1.33", "W -5.33 -0.52 -1.27", "W -3.53 -2.59 -1.27", "W 0.34 4.72 -1.34", "W -7.13 1.55 -1.26", "O 4.99 1.88 -0.11", "O 3.53 -4.26 -0.10", "W -2.05 3.63 -1.29", "W 1.56 -0.49 -1.25", "W 0.12 -6.65 -1.26"]}}, "as_the_other_functionals_relaxed_it": {"rev-vdW-DF2": {"lattice_longer_by_percent": 0.3, "binding": "2 of its O are each bonded to 1 W of the surface; its Ti is bonded to 1 O of the surface.", "bond_from_its_O_to_W_ang": 2.13}, "vdW-DF2": {"lattice_longer_by_percent": 2.7, "binding": "2 of its O are each bonded to 1 W of the surface; its Ti is bonded to 1 O of the surface.", "bond_from_its_O_to_W_ang": 2.2}}, "orbital_levels_from_the_vacuum_eV": {"about": "An empty level within 1.2 eV of the vacuum is left out.", "r²SCAN+rVV10": {"free_adsorbate": {"highest_filled": -6.15, "lowest_empty": -1.46}}}, "runs_below": "They are those on the slab with its adsorbate, and any that ran out of memory. The references' had like inputs, and are left out with their warnings. The first steps were stopped after six on purpose, which the DFT code can call a failure.", "run_times": ["relaxations with a learned potential, and not DFT (153 atoms): 53 s on one shared H100.", "search for poses with the learned potential PET-MAD-S 1.6.0 and D3 (153 atoms): 2,833 s on 16 vCPUs (AMD EPYC).", "run in the DFT code that needed more memory, 7 runs: 166 to 466 s each on 8 vCPUs (AMD EPYC, Intel Xeon).", "r²SCAN+rVV10 first steps from several poses in the DFT code, 3 runs (153 atoms): 982 to 2,162 s each on 16 vCPUs (AMD EPYC, Intel Xeon).", "r²SCAN+rVV10 relaxation, 4 runs (153 atoms): 1,136 to 5,994 s each on 16 vCPUs (AMD EPYC, Intel Xeon).", "r²SCAN+rVV10 single point (153 atoms): 2,760 s on 60 vCPUs (AMD EPYC).", "r²SCAN+rVV10 single point, 3 runs (153 atoms): 359 to 596 s each on 32 vCPUs (AMD EPYC, Intel Xeon).", "rev-vdW-DF2 relaxation (153 atoms): 809 s on 16 vCPUs (AMD EPYC).", "rev-vdW-DF2 single point (153 atoms): 325 s on 32 vCPUs (Intel Xeon).", "vdW-DF2 relaxation (153 atoms): 2,340 s on 16 vCPUs (Intel Xeon).", "vdW-DF2 single point (153 atoms): 243 s on 32 vCPUs (Intel Xeon)."]}